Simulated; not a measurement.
{"fragment": "Mo(HN(CH3)2)(N(CH3)2)3(NH)", "formula": "MoC8H26N5", "face": "β-Mo₂N(001)", "about": "Part of a network of reactions for the thermal atomic layer deposition of Mo2N on itself. The slab was cut from the crystal at rev-vdW-DF2's lattice (a = 4.244, c = 7.987 Å), and is 10.3 Å thick, with its lowest 67% of atoms held and Mo and N outermost. In rev-vdW-DF2 it had the lowest surface energy of 12 endings with the film's own formula, of 8 low-index faces that aren't polar, each in its smallest cell. In rev-vdW-DF2's tests of this slab with Cl, CO and an adatom, a finer k-mesh than the energies' moved an energy of adsorption by up to 0.03 eV (1.3%), a wider cell (where the site was the same) by 0.01 eV (0.4%), and more held layers by 0.01 eV (0.6%), where the percentages are of those energies' mean size. In rev-vdW-DF2 3.5% of the bulk crystal's phonon modes are imaginary, down to 125i cm⁻¹, so it may distort, though this slab didn't. By that functional's static energies this ending would take up more N wherever the film is stable, so a lone fragment here binds to a face that would probably be partly covered. Vibrations are taken on a rigid slab, so by the reduced mass the stretch of a bond to one of its N, other than H's, can be a quarter or more too low. The film is taken to be this form of the crystal, though it may grow in another, or be amorphous.", "method": "Plane-wave PAW DFT. rev-vdW-DF2 made the structures and vibrations, from starts that learned potentials proposed, and r²SCAN+rVV10, optB88-vdW and RPBE are single points on those structures. optB88-vdW is close kin to rev-vdW-DF2, so their agreement shows little, and RPBE has no dispersion, so it binds large fragments too weakly. A star marks what is adsorbed. Each fragment is alone in its cell on a clean face, where a film that grows is crowded and rough. Energies are electronic, with no zero-point energy unless they say so. The slab is Mo108N54, with its lowest 108 atoms held, in a cell of 1.62 nm² by 30 Å, with a dipole correction. Its k-mesh is 2×2 shifted for structures and 2×2 shifted for energies, which are extrapolated from a Gaussian smearing of 0.2 eV. Each energy had a search for lower electronic states. rev-vdW-DF2's also tested for a magnet, and the other methods have spin only where it found one. Free molecules and solids were relaxed in rev-vdW-DF2 too, in cells and meshes of their own, and each method has one cutoff for them and the slab. Atoms count as bonded within 1.22 times the sum of their covalent radii plus 0.1 Å, and hollows of different stacking aren't told apart. Wavenumbers are with the slab held still, so by the reduced mass the stretch of a bond to one of its atoms is too low, by up to about half where that atom is much the lighter.", "search": "The learned potential PET-MAD relaxed 112 starts, which were made by docking it at random sites. It then tried 96 changes to the lowest. Another learned potential relaxed 144 more starts. DFT relaxed 3 of the proposed structures.", "known_errors": ["Against 9 binding energies of H, O and small molecules on Ru, Rh and Ir, derived from measurements, the mean absolute error was 0.33 eV (29% of the mean size) in rev-vdW-DF2, 0.49 (43%) in r²SCAN+rVV10, 0.33 (29%) in optB88-vdW and 0.29 (25%) in RPBE. In rev-vdW-DF2, all of them were too strong. RPBE's error is mostly that of NH₃ and two alkanes, which it binds too weakly or not at all. In rev-vdW-DF2, 7 differences between them of over 0.2 eV (0.61 on average) were 25% off, and 100% had the right sign. So rev-vdW-DF2 missed our pass mark (0.2 eV and 25%, with differences under 50% off and 85% right in sign). Trends between faces are barely tested. No measured case had a halogen, a precursor or a large ligand, or was on Mo or a compound.", "In all 26 whole reactions that were checked against tabulated enthalpies (of metal halides, carbonyls and RuO₄), all four methods put the way from the gaseous precursor to the film too far uphill, by a mean 1.6 to 1.9 eV a molecule (47% to 57% of the mean size). Their spread doesn't show this error, and how it's shared among the steps is unknown.", "A random 75 early fragments were searched again, about three times as hard and from another seed. In rev-vdW-DF2 that found a state over 0.1 eV lower (3% of a mean formation energy) in 6 of them, by at most 0.8 eV. The larger ones among them had had about 50 to 65 starts on PET-MAD, where later ones have 112."], "first_starts_that_became_something_else_on_PET-MAD": {"Mo(N(CH3)2)3(NH)* + HN(CH3)2*": 53, "Mo(HN(CH3)2)(N(CH3)2)2(NH)* + N(CH3)2*": 8, "Mo(N(CH3)2)2(NH)* + HN(CH3)2* + N(CH3)2*": 1, "Mo(N(CH3)2)3N* + HN(CH3)2* + H*": 1, "others": 2}, "formation_energy_eV": {"reaction": "Mo(solid) + 8 CH4(g) + 5 NH3(g) → Mo(HN(CH3)2)(N(CH3)2)3(NH)* + 10.5 H2(g)", "rev-vdW-DF2": 3.61, "r²SCAN+rVV10": 4.05, "optB88-vdW": 3.15, "RPBE": 9.64, "range": "6.49 eV, 127% of their mean size (0.90 eV without RPBE)", "signs": "agree"}, "in_rev-vdW-DF2": {"bonded": "Mo to 4 Mo; N to 1 Mo (×4)", "bonds_to_the_slab_Å": {"Mo1–Mo(s)": [2.84, 2.85, 2.87, 2.94], "N16–Mo(s)": [2.17], "N25–Mo(s)": [2.18], "N34–Mo(s)": [2.21], "N39–Mo(s)": [1.99]}, "own_bonds_Å": {"Mo1–N6": 2.38, "C2–N6": 1.48, "N6–C8": 1.48, "Mo1–N16": 2.4, "C12–N16": 1.48, "N16–C17": 1.47, "Mo1–N25": 2.25, "C21–N25": 1.47, "N25–C26": 1.47, "Mo1–N34": 2.36, "C30–N34": 1.47, "N34–C35": 1.48, "Mo1–N39": 1.92}, "bader_charge_e": -1.06, "bader_charges_e": {"Mo1": 1.29, "C2": 0.31, "N6": -0.97, "C8": 0.31, "C12": 0.29, "N16": -1.07, "C17": 0.31, "C21": 0.31, "N25": -1.07, "C26": 0.3, "C30": 0.3, "N34": -1.07, "C35": 0.27, "N39": -1.12}, "work_function_eV": {"clean": 4.16, "with_it": 2.75}, "d_band_centre_of_the_bonded_atoms_when_clean_eV": -0.31, "largest_move_of_a_slab_atom_Å": 0.19, "wavenumbers_cm-1": "72 74 78 100 112 121 131 138 144 166 169 178 191 194 209 221 224 230 237 253 256 270 273 286 303 311 316 332 349 353 378 385 412 440 455 471 475 512 522 550 565 580 631 807 876 888 894 905 956 979 985 989 995 1041 1047 1052 1058 1067 1070 1082 1099 1103 1108 1113 1157 1162 1167 1178 1230 1347 1352 1358 1376 1380 1384 1387 1397 1398 1404 1409 1414 1415 1416 1425 1430 1433 1435 1439 1447 1450 1458 1461 1462 1502 2708 2724 2793 2808 2820 2853 2858 2867 2871 2877 2881 2912 2912 2913 2914 2921 3012 3017 3054 3067 3071 3077 3086 3233 3338 3345", "poses_and_their_eV_above_it_on_the_structures_mesh": [["Mo to 4 Mo; N to 1 Mo (×4)", 0.0], ["Mo to 4 Mo and 1 N; N to 1 Mo (×4)", 0.52], ["Mo to 4 Mo and 1 N; N to 1 Mo (×4); C to 1 Mo", 0.6]], "structure_Å": "Mo1 0.00 0.00 1.81; C2 1.40 0.27 4.83; H3 2.05 0.99 4.32; H4 1.85 -0.73 4.76; H5 1.31 0.55 5.89; N6 0.07 0.24 4.18; H7 -0.30 1.20 4.19; C8 -0.84 -0.60 4.99; H9 -0.43 -1.62 5.05; H10 -0.92 -0.21 6.03; H11 -1.83 -0.64 4.53; C12 -0.76 3.43 2.49; H13 -0.96 3.31 3.58; H14 -0.30 4.43 2.35; H15 -1.73 3.45 1.97; N16 0.17 2.39 1.98; C17 1.46 2.83 2.52; H18 2.27 2.14 2.28; H19 1.73 3.84 2.12; H20 1.41 2.97 3.62; C21 1.42 -2.72 2.63; H22 1.61 -3.77 2.33; H23 1.33 -2.71 3.73; H24 2.28 -2.12 2.32; N25 0.17 -2.24 2.00; C26 -0.85 -3.16 2.53; H27 -1.05 -3.00 3.60; H28 -1.80 -3.09 1.99; H29 -0.49 -4.20 2.42; C30 -2.93 1.08 2.62; H31 -3.06 0.92 3.71; H32 -3.96 1.29 2.22; H33 -2.32 1.95 2.46; N34 -2.36 -0.11 1.98; C35 -3.33 -1.16 2.34; H36 -3.16 -2.12 1.84; H37 -4.36 -0.80 2.12; H38 -3.31 -1.39 3.43; N39 1.92 0.03 1.80; H40 2.66 -0.04 2.51; Mo(s) 2.17 0.03 -0.17; Mo(s) -2.01 0.01 -0.20; Mo(s) 0.14 -2.03 -0.17; Mo(s) 0.07 2.07 -0.17"}, "run_times": ["a search for a fragment's poses with the learned potential PET-MAD (202 atoms): 4,850 s on 16 vCPUs (Intel Xeon).", "relaxations with a learned potential, and not DFT (202 atoms): 49 s on one shared H100.", "rev-vdW-DF2 relaxation of a slab, 4 runs (162 to 202 atoms): 446 to 1,058 s each on 16 vCPUs (AMD EPYC, Intel Xeon).", "rev-vdW-DF2 single point on a slab, with a search for lower electronic states, 3 runs (162 to 202 atoms): 199 to 970 s each on 16 vCPUs (AMD EPYC, Intel Xeon).", "r²SCAN+rVV10 single point on a slab, with a search for lower electronic states, 2 runs (162 to 202 atoms): 519 to 631 s each on 16 vCPUs (Intel Xeon).", "optB88-vdW single point on a slab, with a search for lower electronic states, 2 runs (162 to 202 atoms): 121 to 209 s each on 16 vCPUs (AMD EPYC, Intel Xeon).", "RPBE single point on a slab, with a search for lower electronic states, 2 runs (162 to 202 atoms): 101 to 248 s each on 16 vCPUs (Intel Xeon).", "rev-vdW-DF2 force constants of an adsorbate by finite differences in the DFT code, 7 runs (202 atoms): 1,753 to 4,587 s each on 16 vCPUs (AMD EPYC, Intel Xeon)."]}